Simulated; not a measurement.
{"formula": "Bi2In3S7", "space_group": "Cmc2_1", "property": "phonon spectrum", "method": {"name": "harmonic phonons by finite displacements in r²SCAN+rVV10", "program": "The DFT code for the forces and phonopy 4.13 for the dynamical matrices, with our own scripts for the force constants, their interpolation and the sums", "known_error": "In our tests on crystals that r²SCAN makes metals without moments, the entropy at 298 K was typically 2% from the measured one and at worst 13% too low (13 crystals), the highest optical frequency at Γ, without any longitudinal shift, typically 4% and at worst 14% (14), and the zone's boundary wasn't tested. Those tests had phonopy's usual interpolation, and not this one, which hasn't been tested against measurement. It's least sure for the softest sound waves, which it can make too stiff or too soft, and so for the displacements, above all in layers, chains or molecules."}, "notes": ["The force constants are from frozen waves at 6 distinct wavevectors, on a superlattice that is at least 13 Å across. The softest waves were calculated again with more k-points.", "The electrons are smeared by 0.15 eV, which weakens any anomaly that comes from the Fermi surface.", "The sums over the modes are given whether or not the crystal survives to each temperature, and leave out anharmonicity, thermal expansion and the electrons' part.", "The k-points can move a metal's low modes far: in our tests a denser mesh raised one by half in one metal, and made a large imaginary one real in another.", "An instability that the Fermi surface causes between the calculated wavevectors could be missed, as could a weak one to a uniform strain.", "The Debye temperature is that of a Debye spectrum with the same mean frequency, and can lie far from the usual one, which rests on the sound waves.", "Wavevectors q are in the reciprocal axes of the conventional cell.", "The vibrations are calculated without spin–orbit coupling, which can shift them with such heavy atoms."], "values": {"has_imaginary_modes": false, "highest_frequency_cm-1": 309, "optical_frequencies_at_gamma_cm-1": [25, 37, 37, 44, 49, 49, 53, 55, 58, 58, 58, 66, 66, 68, 72, 80, 81, 82, 90, 98, 101, 106, 110, 115, 116, 119, 121, 124, 131, 136, 141, 144, 147, 148, 150, 158, 159, 166, 171, 175, 177, 180, 181, 184, 194, 199, 202, 210, 212, 214, 215, 219, 225, 239, 249, 249, 249, 249, 257, 263, 267, 271, 272, 278, 279, 280, 283, 303, 308], "frequencies_at_zone_boundary_cm-1": {"q = (1, 0, 0)": [13, 22, 22, 27, 38, 43, 45, 46, 48, 54, 57, 57, 58, 62, 64, 65, 67, 71, 71, 72, 89, 91, 94, 98, 104, 109, 110, 119, 121, 125, 126, 130, 135, 140, 148, 150, 154, 154, 156, 159, 160, 168, 169, 174, 182, 183, 189, 192, 196, 199, 207, 215, 216, 223, 224, 230, 238, 240, 242, 250, 257, 260, 261, 263, 266, 273, 275, 277, 282, 289, 302, 309], "q = (0, 0, 1/2)": [26, 26, 33, 33, 38, 38, 46, 46, 46, 46, 51, 51, 58, 58, 59, 59, 81, 81, 90, 90, 95, 95, 102, 102, 108, 108, 113, 113, 115, 115, 122, 122, 124, 124, 141, 141, 150, 150, 162, 162, 173, 173, 182, 182, 183, 183, 195, 195, 201, 201, 218, 218, 223, 223, 231, 231, 241, 241, 244, 244, 251, 251, 263, 263, 275, 275, 276, 276, 288, 288, 292, 292], "q = (1/2, 1/2, 1/2)": [26, 26, 35, 35, 38, 38, 42, 42, 43, 43, 46, 46, 52, 52, 61, 61, 67, 67, 68, 68, 85, 85, 94, 94, 100, 100, 111, 111, 114, 114, 127, 127, 132, 132, 140, 140, 143, 143, 156, 156, 166, 166, 174, 174, 184, 184, 189, 189, 196, 196, 214, 214, 219, 219, 230, 230, 232, 232, 242, 242, 260, 260, 263, 263, 272, 272, 275, 275, 299, 299, 299, 299], "q = (1, 0, 1/2)": [27, 27, 36, 36, 41, 41, 41, 41, 46, 46, 47, 47, 57, 57, 65, 65, 83, 83, 89, 89, 94, 94, 99, 99, 108, 108, 111, 111, 113, 113, 120, 120, 130, 130, 145, 145, 151, 151, 160, 160, 173, 173, 176, 176, 184, 184, 197, 197, 199, 199, 212, 212, 229, 229, 233, 233, 235, 235, 245, 245, 257, 257, 260, 260, 275, 275, 276, 276, 290, 290, 291, 291], "q = (1/2, 1/2, 0)": [27, 31, 34, 37, 37, 39, 39, 45, 46, 47, 48, 48, 50, 54, 58, 64, 77, 81, 87, 92, 94, 101, 103, 104, 108, 111, 112, 113, 115, 121, 126, 128, 128, 130, 139, 141, 147, 152, 160, 162, 172, 176, 177, 181, 181, 192, 199, 204, 207, 208, 214, 215, 226, 227, 232, 233, 235, 239, 244, 245, 252, 252, 259, 262, 269, 272, 273, 275, 284, 288, 305, 307]}, "dispersion_cm-1": {"(ζ, 0, 0)": {"ζ = 0": [0, 0, 0, 25, 37, 37, 44, 49, 49, 53, 55, 58, 58, 58, 66, 67, 68, 72, 80, 81, 82, 90, 98, 101, 106, 110, 115, 116, 119, 121, 124, 131, 136, 141, 144, 147, 148, 150, 158, 159, 166, 171, 175, 177, 180, 181, 184, 194, 199, 202, 210, 212, 214, 215, 219, 225, 239, 249, 249, 249, 249, 257, 263, 267, 271, 272, 278, 279, 280, 283, 303, 308], "ζ = 1/2*": [9, 13, 23, 26, 33, 41, 44, 47, 49, 52, 55, 56, 60, 62, 66, 68, 68, 71, 74, 76, 86, 91, 97, 98, 106, 109, 111, 120, 121, 122, 124, 131, 138, 138, 147, 150, 151, 152, 158, 160, 160, 168, 174, 176, 180, 181, 187, 193, 197, 201, 209, 214, 214, 221, 223, 224, 238, 243, 245, 250, 255, 256, 264, 265, 268, 274, 275, 277, 281, 286, 302, 309], "ζ = 1": [13, 22, 22, 27, 38, 43, 45, 46, 48, 54, 57, 57, 58, 62, 64, 65, 67, 71, 71, 72, 89, 91, 94, 98, 104, 109, 110, 119, 121, 125, 126, 130, 135, 140, 148, 150, 154, 154, 156, 159, 160, 168, 169, 174, 182, 183, 189, 192, 196, 199, 207, 215, 216, 223, 224, 230, 238, 240, 242, 250, 257, 260, 261, 263, 266, 273, 275, 277, 282, 289, 302, 309]}, "(0, ζ, 0)": {"ζ = 0": [0, 0, 0, 25, 37, 37, 44, 49, 49, 53, 55, 58, 58, 58, 66, 67, 68, 72, 80, 81, 82, 90, 98, 101, 106, 110, 115, 116, 119, 121, 124, 131, 136, 141, 144, 147, 148, 150, 158, 159, 166, 171, 175, 177, 180, 181, 184, 194, 199, 202, 210, 212, 214, 215, 219, 225, 239, 249, 249, 249, 249, 257, 263, 267, 271, 272, 278, 279, 280, 283, 303, 308], "ζ = 1/2*": [27, 32, 33, 34, 39, 39, 42, 43, 45, 47, 47, 50, 50, 53, 58, 66, 76, 80, 89, 93, 93, 99, 103, 103, 110, 110, 111, 112, 118, 123, 125, 127, 128, 131, 139, 140, 149, 153, 159, 164, 169, 176, 179, 179, 182, 191, 200, 203, 206, 208, 213, 216, 225, 228, 232, 233, 235, 239, 244, 245, 250, 255, 258, 261, 270, 273, 273, 275, 284, 288, 305, 307], "ζ = 1": [13, 22, 22, 27, 38, 43, 45, 46, 48, 54, 57, 57, 58, 62, 64, 65, 67, 71, 71, 72, 89, 91, 94, 98, 104, 109, 110, 119, 121, 125, 126, 130, 135, 140, 148, 150, 154, 154, 156, 159, 160, 168, 169, 174, 182, 183, 189, 192, 196, 199, 207, 215, 216, 223, 224, 230, 238, 240, 242, 250, 257, 260, 261, 263, 266, 273, 275, 277, 282, 289, 302, 309]}, "(0, 0, ζ)": {"ζ = 0": [0, 0, 0, 25, 37, 37, 44, 49, 49, 53, 55, 58, 58, 58, 66, 67, 68, 72, 80, 81, 82, 90, 98, 101, 106, 110, 115, 116, 119, 121, 124, 131, 136, 141, 144, 147, 148, 150, 158, 159, 166, 171, 175, 177, 180, 181, 184, 194, 199, 202, 210, 212, 214, 215, 219, 225, 239, 249, 249, 249, 249, 257, 263, 267, 271, 272, 278, 279, 280, 283, 303, 308], "ζ = 1/4*": [17, 19, 27, 36, 39, 41, 43, 44, 46, 51, 52, 56, 56, 56, 61, 63, 64, 79, 86, 91, 93, 95, 99, 100, 101, 111, 117, 119, 120, 121, 124, 124, 133, 133, 143, 144, 151, 151, 164, 166, 168, 169, 178, 180, 183, 183, 193, 196, 197, 198, 213, 214, 216, 223, 226, 226, 238, 244, 246, 247, 248, 254, 259, 266, 271, 271, 279, 279, 280, 282, 301, 305], "ζ = 1/2": [26, 26, 33, 33, 38, 38, 46, 46, 46, 46, 51, 51, 58, 58, 59, 59, 81, 81, 90, 90, 95, 95, 102, 102, 108, 108, 113, 113, 115, 115, 122, 122, 124, 124, 141, 141, 150, 150, 162, 162, 173, 173, 182, 182, 183, 183, 195, 195, 201, 201, 218, 218, 223, 223, 231, 231, 241, 241, 244, 244, 251, 251, 263, 263, 275, 275, 276, 276, 288, 288, 292, 292]}}, "density_of_states": {"bin_width_cm-1": 20, "percent_of_modes": [1, 7, 12, 6, 6, 8, 8, 6, 7, 7, 6, 6, 7, 7, 3, 2]}, "mean_frequency_cm-1": 152, "mean_frequency_by_element_cm-1": {"Bi": 72, "In": 101, "S": 197}, "debye_temperature_of_the_mean_frequency_K": 292, "widest_gap_cm-1": 0, "zero_point_energy_meV_per_atom": 28.3, "vibrational_free_energy_meV_per_atom": {"50 K": 27, "100 K": 21, "200 K": -2, "298 K": -37, "600 K": -186, "1000 K": -444}, "vibrational_entropy_J_per_K_mol_atoms": {"50 K": 6.6, "100 K": 15.5, "200 K": 29.2, "298 K": 38.4, "600 K": 55.3, "1000 K": 67.9}, "isochoric_heat_capacity_J_per_K_mol_atoms": {"50 K": 9.3, "100 K": 16.7, "200 K": 22.1, "298 K": 23.6, "600 K": 24.6, "1000 K": 24.8}, "isochoric_specific_heat_at_298_K_J_per_g_K": 0.287, "mean_on_site_force_constant_N_per_m": {"Bi": 89, "In": 94, "S": 82}, "rms_displacement_along_one_axis_at_298_K_Å": {"Bi": 0.13, "In": 0.137, "S": 0.134}, "rms_displacement_along_one_axis_at_0_K_Å": {"Bi": 0.039, "In": 0.046, "S": 0.059}, "rms_displacement_by_axis_at_298_K_Å": {"Bi": {"a": 0.134, "b": 0.128, "c": 0.129}, "In": {"a": 0.143, "b": 0.128, "c": 0.14}, "S": {"a": 0.134, "b": 0.127, "c": 0.141}}}, "structure": {"cell": {"a": 24.16, "b": 6.803, "c": 7.16}, "sites": [["Bi", "8b", 0.1072, 0.2453, 0], ["In", "4a", 0, 0.2123, 0.4784], ["In", "8b", 0.1978, 0.2471, 0.4298], ["S", "4a", 0, 0.1252, 0.8241], ["S", "8b", 0.0865, 0.3797, 0.3722], ["S", "8b", 0.1591, 0.0525, 0.7179], ["S", "8b", 0.2095, 0.3998, 0.0768]], "relaxed_in": "r²SCAN+rVV10", "starting_structure": "a calculated one from the Alexandria database"}, "ground_state": {"method": "r²SCAN+rVV10", "program": "dft", "energy_above_hull_meV_per_atom": 124, "magnetic_order": "none"}, "notes_on_the_results": {"notes": ["For the interpolation, each force constant is shared among its pair's periodic images, with weights that fall as the seventh power of their distance, and the shares are then adjusted to meet Born and Huang's conditions of rotational invariance and zero stress. That leaves the modes at the superlattice's own wavevectors as they were calculated.", "The zone's boundary is listed only where a wave doubles the cell. The softest mode there has 46% of its kinetic energy on Bi, 31% on In and 23% on S, and moves the atoms mostly along c.", "The spectrum has no gap wider than 6 cm⁻¹.", "The dispersion's lines are in the reciprocal axes of the conventional cell, and run from Γ up to the wave that doubles the primitive cell. A point with * is interpolated, which is least sure for the lowest branches, and can make a real mode imaginary, or an imaginary one real.", "The remaining notes are on the crystal's structure and ground state.", "The ground state's Fermi level lies about 0.8 eV above a gap of about 1.0 eV, with 2 electrons between them for every 24 atoms."]}, "run_times": {"this_property": ["r²SCAN+rVV10 single point, 224 runs: from 22 s (24 atoms, 96 k-points) to 8.8 min (48 atoms, 128 k-points) on 16 vCPUs, summing to 8.7 h.", "phonopy, phonon spectrum and thermal properties from given force constants (24 atoms): 3 s on 4 vCPUs (AMD EPYC).", "phonopy, phonon spectrum and thermal properties from given force constants (24 atoms): 6 s on 1 vCPU (Intel Xeon).", "phonopy, phonon density of states from given force constants (24 atoms): 1 s on 1 vCPU (Intel Xeon).", "phonopy, phonon dispersion from given force constants (24 atoms): 1 s on 1 vCPU (Intel Xeon).", "Together these used 139 vCPU-hours."]}}